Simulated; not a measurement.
{"formula": "K2P2S6", "space_group": "Immm", "property": "shifts of the vibrations at Γ with pressure", "method": {"name": "harmonic modes at Γ, from force constants by displacements in r²SCAN+rVV10, in cells with 2% less and more volume, with the shape and atoms relaxed", "program": "The DFT code, with our own scripts for the modes and their slopes", "known_error": "In our tests on 14 insulators without moments, half of 62 measured slopes, all under 10 cm⁻¹ per GPa, were met within 0.4, and nine in ten within 1.1."}, "notes": ["A Grüneisen parameter is −d ln ν/d ln V, and a slope is that times the frequency over the bulk modulus, both at zero pressure and 0 K.", "Under 50 cm⁻¹ neither a Grüneisen parameter nor a slope counts as a value, since a small error in the forces can change them much.", "In our tests, two codes' Grüneisen parameters differed by up to 0.15 for lines above 170 cm⁻¹, and mostly by up to 0.4 for those from 90 to 150, and none under 90 was compared. For a line near 90 cm⁻¹ that pressure softens fast, they were −5.9 and −4.4.", "Polar modes are taken at their transverse frequencies.", "Wavevectors q are in the reciprocal axes of the conventional cell.", "The remaining notes are on the crystal's structure and ground state.", "The gap in r²SCAN+rVV10 is typically 20 to 30% too narrow, by our tests."], "caution": "Some of these results are doubtful; see the notes after them.", "values": {"highest_mode_slope_cm-1_per_GPa": 4.2, "highest_mode_gruneisen_parameter": 0.1, "least_gruneisen_parameter_of_modes_from_50_cm-1": 0.0, "modes": [{"frequency_cm-1": 24, "symmetry": "B2g", "allowed_in": "Raman", "gruneisen_parameter": null, "slope_cm-1_per_GPa": null, "kinetic_energy_and_motion": "S 89%; turns P₂S₆ groups"}, {"frequency_cm-1": 39, "symmetry": "B3u", "allowed_in": "infrared", "gruneisen_parameter": null, "slope_cm-1_per_GPa": null, "kinetic_energy_and_motion": "S 100%; bends P₂S₆ groups"}, {"frequency_cm-1": 64, "symmetry": "B3g", "allowed_in": "Raman", "gruneisen_parameter": 1.1, "slope_cm-1_per_GPa": 4.2, "kinetic_energy_and_motion": "K 49%, S 43%"}, {"frequency_cm-1": 73, "symmetry": "B1g", "allowed_in": "Raman", "gruneisen_parameter": 2.1, "slope_cm-1_per_GPa": 9.7, "kinetic_energy_and_motion": "S 50%, K 50%"}, {"frequency_cm-1": 87, "symmetry": "B2u", "allowed_in": "infrared", "gruneisen_parameter": 2.1, "slope_cm-1_per_GPa": 11.7, "kinetic_energy_and_motion": "K 76%, S 17%"}, {"frequency_cm-1": 89, "symmetry": "B1g", "allowed_in": "Raman", "gruneisen_parameter": 1.6, "slope_cm-1_per_GPa": 8.9, "kinetic_energy_and_motion": "S 54%, K 46%"}, {"frequency_cm-1": 98, "symmetry": "B1u", "allowed_in": "infrared", "gruneisen_parameter": 2.2, "slope_cm-1_per_GPa": 13.8, "kinetic_energy_and_motion": "K 76%, S 17%"}, {"frequency_cm-1": 99, "symmetry": "B3g", "allowed_in": "Raman", "gruneisen_parameter": 2.7, "slope_cm-1_per_GPa": 16.7, "kinetic_energy_and_motion": "K 51%, S 42%"}, {"frequency_cm-1": 103, "symmetry": "B3u", "allowed_in": "infrared", "gruneisen_parameter": 2.2, "slope_cm-1_per_GPa": 14.4, "kinetic_energy_and_motion": "K 76%, S 17%"}, {"frequency_cm-1": 108, "symmetry": "Au", "allowed_in": "neither Raman nor infrared", "gruneisen_parameter": 0.4, "slope_cm-1_per_GPa": 2.9, "kinetic_energy_and_motion": "S 100%; bends P₂S₆ groups"}, {"frequency_cm-1": 108, "symmetry": "Ag", "allowed_in": "Raman", "gruneisen_parameter": 1.5, "slope_cm-1_per_GPa": 9.8, "kinetic_energy_and_motion": "K 97%"}, {"frequency_cm-1": 167, "symmetry": "Ag", "allowed_in": "Raman", "gruneisen_parameter": 0.6, "slope_cm-1_per_GPa": 6.4, "kinetic_energy_and_motion": "S 89%; bends P₂S₆ groups"}, {"frequency_cm-1": 181, "symmetry": "B1g", "allowed_in": "Raman", "gruneisen_parameter": 0.78, "slope_cm-1_per_GPa": 8.8, "kinetic_energy_and_motion": "S 95%; bends P₂S₆ groups"}, {"frequency_cm-1": 195, "symmetry": "B2u", "allowed_in": "infrared", "gruneisen_parameter": 0.27, "slope_cm-1_per_GPa": 3.2, "kinetic_energy_and_motion": "S 89%; bends P₂S₆ groups"}, {"frequency_cm-1": 195, "symmetry": "B2g", "allowed_in": "Raman", "gruneisen_parameter": 0.0, "slope_cm-1_per_GPa": 0.0, "kinetic_energy_and_motion": "S 75%, P 25%; bends P₂S₆ groups"}, {"frequency_cm-1": 232, "symmetry": "B1u", "allowed_in": "infrared", "gruneisen_parameter": 0.13, "slope_cm-1_per_GPa": 1.9, "kinetic_energy_and_motion": "S 90%; bends P₂S₆ groups"}, {"frequency_cm-1": 252, "symmetry": "B3g", "allowed_in": "Raman", "gruneisen_parameter": 0.09, "slope_cm-1_per_GPa": 1.4, "kinetic_energy_and_motion": "S 68%, P 32%; bends P₂S₆ groups"}, {"frequency_cm-1": 255, "symmetry": "B3u", "allowed_in": "infrared", "gruneisen_parameter": 0.15, "slope_cm-1_per_GPa": 2.4, "kinetic_energy_and_motion": "S 88%; bends P₂S₆ groups"}, {"frequency_cm-1": 310, "symmetry": "Ag", "allowed_in": "Raman", "gruneisen_parameter": 0.08, "slope_cm-1_per_GPa": 1.5, "kinetic_energy_and_motion": "S 73%, P 27%; bends P₂S₆ groups"}, {"frequency_cm-1": 342, "symmetry": "B3g", "allowed_in": "Raman", "gruneisen_parameter": 0.37, "slope_cm-1_per_GPa": 7.9, "kinetic_energy_and_motion": "P 53%, S 47%; stretches P–S antisymmetrically"}, {"frequency_cm-1": 392, "symmetry": "B1u", "allowed_in": "infrared", "gruneisen_parameter": 0.21, "slope_cm-1_per_GPa": 5.1, "kinetic_energy_and_motion": "S 80%, P 20%; stretches P–S"}, {"frequency_cm-1": 416, "symmetry": "Ag", "allowed_in": "Raman", "gruneisen_parameter": 0.24, "slope_cm-1_per_GPa": 6.3, "kinetic_energy_and_motion": "S 96%; stretches P–S symmetrically"}, {"frequency_cm-1": 530, "symmetry": "B2u", "allowed_in": "infrared", "gruneisen_parameter": 0.18, "slope_cm-1_per_GPa": 5.9, "kinetic_energy_and_motion": "P 64%, S 36%; stretches P–S"}, {"frequency_cm-1": 542, "symmetry": "B1u", "allowed_in": "infrared", "gruneisen_parameter": 0.11, "slope_cm-1_per_GPa": 3.9, "kinetic_energy_and_motion": "S 54%, P 46%; stretches P–S"}, {"frequency_cm-1": 607, "symmetry": "Ag", "allowed_in": "Raman", "gruneisen_parameter": 0.11, "slope_cm-1_per_GPa": 4.3, "kinetic_energy_and_motion": "P 61%, S 39%; stretches P–S symmetrically"}, {"frequency_cm-1": 661, "symmetry": "B3u", "allowed_in": "infrared", "gruneisen_parameter": 0.08, "slope_cm-1_per_GPa": 3.4, "kinetic_energy_and_motion": "P 63%, S 37%; stretches P–S antisymmetrically"}, {"frequency_cm-1": 667, "symmetry": "B2g", "allowed_in": "Raman", "gruneisen_parameter": 0.1, "slope_cm-1_per_GPa": 4.2, "kinetic_energy_and_motion": "P 64%, S 36%; stretches P–S antisymmetrically"}], "bulk_modulus_GPa": 16, "percent_change_of_axes_for_1_percent_of_volume": {"a": 0.25, "b": 0.54, "c": 0.21}}, "structure": {"cell": {"a": 6.828, "b": 8.12, "c": 9.082}, "sites": [["K", "4g", 0, 0.2581, 0], ["P", "4i", 0, 0, 0.3383], ["S", "4h", 0, 0.1926, 0.5], ["S", "8m", 0.2478, 0, 0.2267]], "relaxed_in": "r²SCAN+rVV10", "starting_structure": "a calculated one from the Materials Project"}, "ground_state": {"method": "r²SCAN+rVV10", "program": "dft", "energy_above_hull_meV_per_atom": 0, "magnetic_order": "none"}, "notes_on_the_results": {"notes": ["Its harmonic spectrum, by frozen waves, has a mode of 15i cm⁻¹ at q = (0, 0, 2/3), so the crystal may distort at 0 K, and all of this is for the undistorted structure."]}, "run_times": {"this_property": ["r²SCAN+rVV10 relaxation in a fixed cell, 6 runs (10 atoms, 144 k-points): from 5 s (1 step) to 10 s (6 steps) on 16 vCPUs (AMD EPYC), summing to 48 s.", "r²SCAN+rVV10 finite-difference Γ-point phonons with their ground state, 3 runs (10 atoms, 72 k-points): 19 to 49 s each on 16 vCPUs, summing to 92 s.", "Together these used 37 vCPU-minutes."]}}